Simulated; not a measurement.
{"formula": "MgPd2Ag", "space_group": "P4/mmm", "property": "plasma frequency and Fermi velocity", "method": {"name": "r²SCAN", "program": "The DFT code and BoltzTraP2 26.3.1", "known_error": "In our tests on 28 metals, its plasma frequencies missed the measured ones by 13% in the median and were mostly too high, most of all in the magnets Fe and FeSn, at 1.7 and 2.6 times the measured."}, "notes": ["BoltzTraP2 interpolated the bands from 294 irreducible k-points. The sums over the Fermi surface are at 300 K, without spin–orbit coupling. The plasma frequency is Drude's, unscreened. All electrons are taken to have one mean free path λ, which isn't calculated. Correlations that make electrons heavier are left out."], "structure": {"cell": {"a": 4.154, "c": 3.666}, "sites": [["Mg", "1a", 0, 0, 0], ["Pd", "2e", 0, 0.5, 0.5], ["Ag", "1c", 0.5, 0.5, 0]], "relaxed_in": "r²SCAN", "starting_structure": "a calculated one from the Alexandria database"}, "values": {"plasma_frequency_eV": 6.34, "rms_fermi_velocity_1e5_m_per_s": 9.96, "resistivity_times_mean_free_path_1e-16_ohm_m2": 12.6, "lowest_plasma_frequency_eV": 6.04, "highest_plasma_frequency_eV": 6.91, "resistivity_times_mean_free_path_along_best_axis_1e-16_ohm_m2": 10.8, "resistivity_times_mean_free_path_along_worst_axis_1e-16_ohm_m2": 13.8}, "ground_state": {"method": "r²SCAN", "program": "dft", "energy_above_hull_meV_per_atom": 4, "magnetic_order": "none"}, "notes_on_the_results": {"notes": ["The plasma frequency is 6.04 eV in the ab plane and 6.91 along c, with a root mean square of 6.34. On their own k-mesh, these sums have 0.25 states per eV and atom at the Fermi level.", "The resistivity times λ is 13.8 × 10⁻¹⁶ Ω m² in the ab plane and 10.8 along c, with a harmonic mean of 12.6."]}, "run_times": {"this_property": ["r²SCAN single point with band energies, 3 runs (4 atoms, 686 k-points): from 8 s (bands at 120 k-points) to 12 s (bands at 320 k-points) on 4 vCPUs (AMD EPYC), summing to 32 s.", "BoltzTraP2, band interpolation and Boltzmann transport, 2 runs (4 atoms, 3 bands): 10 s (120 irreducible k-points) and 12 s (294 irreducible k-points) on 4 vCPUs (AMD EPYC).", "Together these used 3.6 vCPU-minutes."]}}